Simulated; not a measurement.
{"formula": "BiIn3Te6", "space_group": "P2_1/m", "property": "point defect", "of": {"defect": "Sn on In's site", "site": ["In", "2e", 0.4576, 0.25, 0.6641]}, "method": {"name": "HSE06 supercell at one k-point, with the atoms held where r²SCAN+rVV10 left them after a search in PBEsol, and corrected for its size", "program": "VASP 6.6.1, with our DFT code for the band gap and the permittivities, and pydefect 0.10.1 for the correction", "known_error": "Twenty donors' levels were 0.13 eV from measured ones on average, but the eight deeper than 0.1 eV were 0.3 off and the worst 1.2; those tests had no host whose gap r²SCAN closes."}, "notes": ["Only the nearest neighbours are listed, so longer bonds may be left out.", "The remaining notes are on the crystal's structure and ground state.", "Without spin–orbit coupling, the gap in r²SCAN+rVV10 of a compound of Pb, Bi or Po can be far wider than the real one, as it is in PbTe and Bi₂Te₃."], "caution": "Some of these results are doubtful; see the notes after them.", "structure": {"cell": {"a": 12.458, "b": 4.265, "c": 13.889, "beta": 116.92}, "sites": [["Bi", "2e", 0.2268, 0.25, 0.2398], ["In", "2e", 0.2086, 0.25, 0.9373], ["In", "2e", 0.4576, 0.25, 0.6641], ["In", "2e", 0.8454, 0.25, 0.3108], ["Te", "2e", 0.0066, 0.25, 0.7225], ["Te", "2e", 0.2067, 0.25, 0.5665], ["Te", "2e", 0.4352, 0.25, 0.1875], ["Te", "2e", 0.6366, 0.25, 0.5903], ["Te", "2e", 0.6503, 0.25, 0.1016], ["Te", "2e", 0.8723, 0.25, 0.961]], "relaxed_in": "r²SCAN+rVV10", "starting_structure": "a calculated one from the Alexandria database"}, "values": {"host_band_gap_eV": 0.24, "stable_charges": [0, -1], "further_charges_may_be_stable": true, "transition_levels": [{"charges": "0/-1", "above_valence_band_eV": null, "below_conduction_band_eV": null}]}, "ground_state": {"method": "r²SCAN+rVV10", "program": "our DFT code", "energy_above_hull_meV_per_atom": 69, "magnetic_order": "none"}, "notes_on_the_results": {"notes": ["Charges from +1 to −1 were calculated, in a supercell of 60 atoms whose images lie 12.5 Å apart. There, at one mean-value k-point, away from Γ, VASP relaxed twelve defect structures with PBEsol, and then, with r²SCAN+rVV10, the best at each charge that the defect held. A relaxation stops, often at its first step in the second functional, once it is predicted to gain under 4 meV more in the first or 8 meV in the second, and that gain is counted. One that runs out of steps may have up to 50 meV left. The size correction (after Kumagai and Oba) uses a static permittivity of 19 to 107 by axis, from our DFT code's perturbation theory with r²SCAN. That functional gives this crystal a direct gap of only 0.51 eV, so the permittivity is a rough one, from a coarse k-mesh that avoids the points of high symmetry. Of three sites it is on the one that is lowest at a charge of +1, by 0.04 and 0.11 eV in PBEsol. Its other charges were started only there, and on another site its levels may differ.", "VASP then ran HSE06 on two of the defect's structures and on the perfect cell, with the atoms held. Those are the states that were stable in r²SCAN or might become so, and the hybrid hasn't tested any other charge. The valence-band top is the perfect cell's highest level, moved by r²SCAN's step from its k-point to the true top, and the gap of 0.2 eV is HSE06's by our DFT code. Spin–orbit coupling is left out, and may narrow that gap by up to about 1 eV.", "As the Fermi level rises through the gap, the defect's charge goes from 0 to −1. (0/−1) isn't settled: at a charge of 0, not every starting structure settled in the search for a distortion that traps its hole. It isn't known whether the defect can turn positive.", "Counting from the valence-band top, the study from r²SCAN+rVV10's energies, in the same gap, has (0/−1) not settled.", "At a charge of −1, it has 6 Te at 2.95 to 3.51 Å, where In had 4 Te at 2.79 to 2.84 Å, and lies 0.5 Å off the site, and one Te atom has moved 0.9 Å away from the defect's site.", "In HSE06 some of the charge is in a band at a charge of 0, so that state is left out.", "These further numbers aren't settled. A state at a charge of 0 isn't counted, since some of the charge is in a band. If it is counted, then by HSE06's own states, at 0 and −1, (0/−1) lies 0.07 eV above the valence-band top. The energy of so spread a hole depends on the cell. At its one k-point, the perfect crystal's highest filled level lies 0.09 eV below the valence-band top, and the hole gains up to 0.07 eV by exchange with itself.", "The study in r²SCAN has this doubt. By a count of its electrons it could be a donor, but no run at a positive charge gave a state that is counted. r²SCAN's valence band lies above HSE06's, and may cover a donor level. So any level near that band may be wrong, and a positive charge may be stable.", "The remaining notes are on the crystal's structure and ground state.", "Spin–orbit coupling takes the ground state's density of states at the Fermi level from 0.00 to 0.02 per eV per atom."]}, "run_times": {"this_property": ["Our DFT code, r²SCAN single point (20 atoms, 18 k-points): 22 s on 4 vCPUs (AMD EPYC).", "Our DFT code, r²SCAN single point (20 atoms, 70 k-points): 16 s on 16 vCPUs (AMD EPYC).", "Our DFT code, r²SCAN single point with band energies, 4 runs (20 atoms, 40 k-points): from 16 s (bands at 15 k-points) to 37 s (bands at 83 k-points) on 16 vCPUs (AMD EPYC), summing to 91 s.", "Our DFT code, HSE06 single point with band energies, 5 runs (20 atoms, 18 k-points): from 5.8 min (bands at 10 k-points) to 11 min (bands at 6 k-points) on 32 vCPUs, summing to 41 min.", "Our DFT code, r²SCAN single point with band energies (20 atoms, 48 k-points, bands at 4 k-points): 16 s on 16 vCPUs (AMD EPYC).", "Our DFT code, r²SCAN DFPT permittivity and Born charges with their ground state (20 atoms, 15 k-points): 6.9 min on 16 vCPUs (AMD EPYC).", "Our DFT code, r²SCAN DFPT Γ-point phonons with their ground state (20 atoms, 15 k-points): 40 min on 16 vCPUs (AMD EPYC).", "pydefect, finite-size charge corrections, 12 runs: 2 to 4 s each on 4 vCPUs, summing to 33 s.", "Its runs, timed or not, include those on the perfect crystal, and the semilocal search for the defect's structures."]}}